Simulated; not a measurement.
{"formula": "ZrTiZn4", "space_group": "Pmmm", "property": "altermagnetism and spin splitting", "method": {"name": "r²SCAN", "program": "dft", "known_error": "Its classing of a given order agreed with a second analysis for all 137 antiferromagnets in our tests, so it is as sure as the calculated order and structure."}, "notes": ["The remaining notes are on the crystal's structure and ground state.", "r²SCAN can give a metal moments that are too large, or that the real one lacks, and can choose the wrong order."], "structure": {"cell": {"a": 3.024, "b": 4.275, "c": 7.43}, "sites": [["Zr", "1a", 0, 0, 0], ["Ti", "1g", 0, 0.5, 0.5], ["Zn", "2s", 0.5, 0, 0.3389], ["Zn", "2t", 0.5, 0.5, 0.1735]], "relaxed_in": "r²SCAN", "starting_structure": "a calculated one from the Alexandria database"}, "values": {"is_altermagnet": false, "largest_spin_moment_within_a_sphere_μB": 0.64}, "ground_state": {"method": "r²SCAN", "program": "dft", "energy_above_hull_meV_per_atom": 66, "magnetic_order": "antiferromagnetic"}, "notes_on_the_results": {"notes": ["In the calculated order, spins are parallel out to 3.02 Å, and opposed in all of the Ti–Ti pairs at 4.27 Å and in all at 5.24 Å. The real crystal's pattern can be another.", "It isn't an altermagnet, since a translation takes one spin's atoms to the other's, which makes the two spins' bands the same at every k-point. None of the orders that were searched is one.", "The remaining notes are on the crystal's structure and ground state.", "The crystal lies 66 meV per atom above another structure of this formula, one from Alexandria in space group F-43m."]}}